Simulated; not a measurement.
{"formula": "NaY(PO4)F", "space_group": "C2/m", "property": "point defect", "of": {"defect": "O vacancy", "site": ["O", "4i", 0.2411, 0, 0.992]}, "method": {"name": "r²SCAN supercell at one k-point, searched from several starting structures in PBEsol, corrected for its size, and set against HSE06's band edges", "program": "VASP 6.6.1, with our DFT code for the band edges and the permittivity, and pydefect 0.10.1 for the correction", "known_error": "Seven anion vacancies' levels were 0.6 eV from measured ones on average; formation energies were 0.5 eV off for Schottky and Frenkel pairs, nearly all in halides, and a like calculation of neutral oxygen vacancies was 0.8 eV off."}, "notes": ["The remaining notes are on the crystal's structure and ground state.", "The gap in r²SCAN is typically 20 to 30% too narrow, by our tests."], "caution": "Some of these results are doubtful; see the notes after them.", "values": {"host_band_gap_eV": 7.52, "stable_charges": [2, 0, -2], "transition_levels": [{"charges": "+2/0", "above_valence_band_eV": 3.21, "below_conduction_band_eV": 4.31}, {"charges": "0/-2", "above_valence_band_eV": 6.74, "below_conduction_band_eV": 0.78}], "formation_energy_with_fermi_level_at_valence_band_top_eV": {"+2": -5.33, "+1": -1.83, "0": 1.09, "-1": 8.17, "-2": 14.57}, "formation_energy_with_fermi_level_in_mid_gap_eV": 1.09, "growth_for_these_energies": {"favours_the_defect": "most", "chemical_potentials_from_elements_at_0_K_eV": {"O": -3.97}, "in_equilibrium_with": ["solid NaF from the Materials Project", "solid YPO₄ from the Materials Project", "solid Na₃P₇ (structure by analogy)", "solid YOF from the Materials Project", "solid Na₃Y(PO₄)₂ (structure by analogy)"]}, "opposite_growth": {"chemical_potentials_from_elements_at_0_K_eV": {"O": -1.1}, "in_equilibrium_with": ["O₂ gas at 1000 K and 1 bar"], "adds_to_formation_energy_eV": 2.87}, "capture_of_a_carrier": {"charge_before": 2, "captures": "electron", "zero_phonon_line_eV": 4.02, "relaxation_energy_eV": 3.4, "mean_phonon_energy_meV": 19, "huang_rhys_factor": 175.4, "classical_barrier_to_nonradiative_capture_eV": 0.03, "emission_peak_if_radiative_eV": null, "emission_width_at_300_K_eV": null}}, "structure": {"cell": {"a": 8.916, "b": 6.936, "c": 6.472, "beta": 105.99}, "sites": [["Na", "4g", 0, 0.205, 0], ["Y", "4i", 0.2172, 0, 0.6175], ["P", "4i", 0.346, 0, 0.2233], ["O", "4i", 0.2411, 0, 0.992], ["O", "4i", 0.4821, 0, 0.7744], ["O", "8j", 0.1938, 0.3243, 0.6544], ["F", "4i", 0.0192, 0, 0.3096]], "relaxed_in": "r²SCAN", "starting_structure": "a calculated one from the Materials Project"}, "ground_state": {"method": "r²SCAN", "program": "our DFT code", "energy_above_hull_meV_per_atom": 2, "magnetic_order": "none"}, "notes_on_the_results": {"notes": ["Charges from +2 to −2 were calculated, in a supercell of 64 atoms whose images lie 9.5 Å apart. There, at one mean-value k-point, away from Γ, VASP relaxed 13 defect structures with PBEsol, and then, with r²SCAN, the best at each charge that the defect held. A relaxation stops, often at its first step in the second functional, once it is predicted to gain under 4 meV more in the first or 8 meV in the second, and that gain is counted. One that runs out of steps may have up to 50 meV left. The size correction (after Kumagai and Oba) uses a static permittivity of 8.4 to 12.1 by axis. Of three sites it is on the one that is lowest at a charge of +2, by 0.54 and 1.76 eV in PBEsol. Its other charges were started only there, and on another site its levels may differ.", "Aligned by the mean electrostatic potential, HSE06's valence-band top lies 0.84 eV below r²SCAN's, and its conduction-band bottom 0.23 eV above r²SCAN's, whose gap is 6.44 eV with the supercell's settings. Unless it is said below, a deep level stays put while those edges move, so its depth changes by that edge's shift.", "The level (+2/0) takes more than one electron at once (negative U), and there the charge +1 lies 0.29 eV higher. The level (0/−2) takes more than one electron at once (negative U), and there the charge −1 lies 0.34 eV higher.", "At a charge of +2, one P atom nearby moves 1.0 Å away from the site, and then has 4 O at 1.50 to 1.68 Å. At a charge of 0, its nearest P (at first 1.53 Å away) moves about 0.2 Å inwards. At a charge of −2, one P atom nearby moves 1.1 Å, and then has 2 O at 1.65 Å.", "These energies put the crystal 2 meV per atom above its competing phases of other formulas, which is within the functional's error, so it is taken as level with them, which narrows the chemical potentials' range or fixes them.", "At a charge of +2 the defect can capture an electron from the conduction-band bottom, which frees 4.02 eV. The atoms then move, by 8.1 amu^½ Å in mass-weighted distance, and give 3.40 eV to phonons, so the emission peaks at 0.62 eV. Of that relaxation, 0.50 eV is the correction for the cell's size, mostly for the ions' polarisation beyond it. The motion and its forces are only those within the cell. By the forces that set off that motion, the phonons' mean energy is 19 meV, and so the Huang–Rhys factor is 175. That makes the band 0.60 eV wide at half its height in the cold, and 1.01 eV at 300 K. The two states' parabolas cross 0.03 eV up, which is the classical barrier to capture without light. Any error in HSE06's gap passes into these energies. This capture is at the level (+2/+1), 3.50 eV above the valence-band top and 4.02 eV below the conduction-band bottom. That isn't among the levels above, since the state at a charge of +1 misses being stable by 0.29 eV where it comes nearest. In that state, with one unpaired electron and 91% of the atoms' spin on one P and three O, its nearest P (at first 1.53 Å away) moves about 0.05 Å outwards. Stiff modes rule the phonons' mean energy, so the Huang–Rhys factor is a lower bound. By these energies so much of what the capture frees goes to phonons that it would hardly give light, so its peak and width are only for information. The electron is taken from its band's edge, though by this method it first traps itself in this crystal, by 0.38 eV, which would lower the zero-phonon line by as much. In our tests in GaN, this method's emission peaks were 0.15 to 0.9 eV too low.", "F₂ and O₂ are taken as no richer than at 1000 K and 1 bar, and all else is at 0 K. With the Fermi level less than 2.67 eV above the valence-band top, or less than 0.24 eV below the conduction-band bottom, its energy is below zero, so it would form until it had pushed the Fermi level back.", "Only the nearest neighbours are listed, so longer bonds may be left out. HSE06 often makes so wide a gap too narrow, by a few tenths of an eV or, in the widest, by over 2 eV, so levels may lie further from one edge or both than is given, and one just inside the true gap may be missed. The edges' error also passes into the formation energies of charged states, and of those with a shallow or localised carrier."]}, "run_times": {"this_property": ["Our DFT code, r²SCAN single point (16 atoms, 48 k-points): 9 s on 4 vCPUs (Intel Xeon).", "Our DFT code, HSE06 single point with band energies (16 atoms, 30 k-points, bands at 2 k-points): 37 s on 16 vCPUs (Intel Xeon).", "Our DFT code, r²SCAN single point with band energies (16 atoms, 100 k-points, bands at 4 k-points): 13 s on 4 vCPUs (Intel Xeon).", "Our DFT code, r²SCAN DFPT Γ-point phonons, permittivity and Born charges with their ground state (16 atoms, 48 k-points, further k-points of its own for the field's response): 28 s on 16 vCPUs (AMD EPYC).", "pydefect, finite-size charge corrections, 16 runs: 2 to 3 s each on 4 vCPUs, summing to 35 s.", "Its runs, timed or not, include those on the perfect crystal, and any on an element, but not those behind its hull of competing phases."]}}